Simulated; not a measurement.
{"formula": "Lu3TlC", "space_group": "Pm-3m", "property": "electric field gradients and quadrupole couplings", "method": {"name": "r²SCAN", "program": "dft", "known_error": "In our tests on 74 crystals, 83 quadrupole couplings of various elements lay typically 10% from the measured ones, and within 25% four times in five, though small ones can be far off."}, "notes": ["The gradients are for atoms at rest. Vzz is the tensor's principal value of largest size. A coupling is the size of eQVzz/h, for the isotope's tabulated quadrupole moment Q (Stone, IAEA, INDC(NDS)-0833, 2021).", "Spin–orbit coupling is left out, which can move the gradients at and beside Lu and Tl. In our tests it moved some heavy elements' by next to nothing, and Bi's in Bi₂Se₃ by over half."], "structure": {"cell": {"a": 4.75}, "sites": [["Lu", "3c", 0, 0.5, 0.5], ["Tl", "1a", 0, 0, 0], ["C", "1b", 0.5, 0.5, 0.5]], "relaxed_in": "r²SCAN", "starting_structure": "a calculated one from the Materials Project"}, "values": {"sites": {"Lu": {"Vzz_1e21_V_per_m2": -53.4, "asymmetry": 0.0, "Vzz_axis": "along ⟨100⟩ (towards a neighbouring C)", "isotope": "175Lu", "quadrupole_coupling_size_MHz": 4505, "highest_NQR_line_MHz": 965}, "Tl": {"Vzz_1e21_V_per_m2": 0.0}, "C": {"Vzz_1e21_V_per_m2": 0.0}}}, "ground_state": {"method": "r²SCAN", "program": "dft", "energy_above_hull_meV_per_atom": 0, "magnetic_order": "none"}, "notes_on_the_results": {"notes": ["Among the atoms of Lu, Vzz lies along 3 different directions."]}, "run_times": {"this_property": ["r²SCAN single point with electric field gradients, 2 runs (5 atoms): 13 s (2,048 k-points) and 18 s (3,456 k-points) on 4 vCPUs (AMD EPYC)."]}}